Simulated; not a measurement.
{"formula": "Ba3CaGe2", "space_group": "Ibam", "property": "Seebeck coefficient against doping and temperature", "of": {"carriers": "holes"}, "method": {"name": "Boltzmann equation at a constant relaxation time, on r²SCAN's bands with spin–orbit coupling", "program": "The DFT code and BoltzTraP2 26.3.1", "known_error": "In our tests on 18 doped crystals with gaps under 1 eV in r²SCAN, it missed 76 measured coefficients by 24 μV/K in the median, and nine in ten by under 100. Our checks add no k-points between the lines that a note describes, so a value can occasionally be off by several times what they show, above all where many bands cross near an edge, as in a supercell."}, "notes": ["The undoped values hang on the gap, and the coefficient above all on the assumption that electrons and holes have the same relaxation time.", "Each mass is that of one parabolic band with as many holes and the same conductivity or Seebeck coefficient. Those are of the holes alone, and count the undoped crystal's own among them.", "The values without an axis are for grains of all orientations side by side.", "While one sign of carrier conducts, the coefficient depends on how the relaxation time changes with energy, and not on its length. The second set of values has scattering in proportion to the density of states, which in doped crystals missed measurements by more, nearly always falling short, and sometimes had the wrong sign.", "Doping only moves the Fermi level in the static crystal's bands, which is crude at 10²¹ per cm³. Phonon drag and polarons are left out, and whether the crystal can be so doped or so heated isn't calculated."], "caution": "Some of these results are doubtful; see the notes after them.", "structure": {"cell": {"a": 7.748, "b": 16.053, "c": 7.319}, "sites": [["Ba", "4a", 0, 0, 0.25], ["Ba", "8j", 0.2017, 0.3126, 0], ["Ca", "4b", 0.5, 0, 0.25], ["Ge", "8j", 0.2223, 0.6128, 0]], "relaxed_in": "r²SCAN", "starting_structure": "a calculated one from the Alexandria database"}, "values": {"net_doping_per_cm3": [1e+18, 1e+19, 1e+20, 1e+21], "seebeck_coefficient_microvolt_per_K": {"300 K": [303, 225, 111, 33], "600 K": [-36, 181, 188, 62], "900 K": [-33, 23, 208, 91]}, "seebeck_coefficient_with_scattering_by_density_of_states_microvolt_per_K": {"300 K": [124, 133, 39, -4], "600 K": [-146, -40, 82, -1], "900 K": [-110, -101, 39, 11]}, "seebeck_coefficient_by_axis_microvolt_per_K": {"a": {"300 K": [308, 248, 121, 32], "600 K": [-28, 195, 196, 56], "900 K": [-20, 37, 212, 81]}, "b": {"300 K": [369, 248, 114, 21], "600 K": [83, 257, 191, 52], "900 K": [66, 124, 224, 90]}, "c": {"300 K": [283, 197, 94, 41], "600 K": [-71, 139, 174, 77], "900 K": [-71, -20, 194, 107]}}, "conductivity_over_relaxation_time_1e18_per_ohm_m_s": {"300 K": [0.071, 0.56, 4.4, 31], "600 K": [0.57, 0.67, 4.1, 27], "900 K": [1.8, 1.7, 3.6, 22]}, "conductivity_over_relaxation_time_by_axis_1e18_per_ohm_m_s": {"a": {"300 K": [0.087, 0.71, 6.8, 50], "600 K": [0.83, 0.98, 6.4, 44], "900 K": [2.6, 2.6, 5.7, 35]}, "b": {"300 K": [0.023, 0.2, 1.9, 13], "600 K": [0.16, 0.24, 1.7, 11], "900 K": [0.51, 0.53, 1.5, 9.1]}, "c": {"300 K": [0.1, 0.76, 4.6, 29], "600 K": [0.73, 0.78, 4.1, 27], "900 K": [2.2, 2.1, 3.7, 23]}}, "undoped_seebeck_coefficient_microvolt_per_K": {"300 K": -130, "600 K": -64, "900 K": -39}, "undoped_seebeck_coefficient_with_scattering_by_density_of_states_microvolt_per_K": {"300 K": -243, "600 K": -151, "900 K": -110}, "undoped_seebeck_coefficient_by_axis_microvolt_per_K": {"a": {"300 K": -159, "600 K": -58, "900 K": -27}, "b": {"300 K": 6, "600 K": 49, "900 K": 59}, "c": {"300 K": -125, "600 K": -96, "900 K": -77}}, "undoped_conductivity_over_relaxation_time_1e18_per_ohm_m_s": {"300 K": 0.047, "600 K": 0.59, "900 K": 1.8}, "undoped_conductivity_over_relaxation_time_by_axis_1e18_per_ohm_m_s": {"a": {"300 K": 0.064, "600 K": 0.86, "900 K": 2.6}, "b": {"300 K": 0.011, "600 K": 0.16, "900 K": 0.51}, "c": {"300 K": 0.065, "600 K": 0.75, "900 K": 2.2}}, "undoped_carriers_of_each_sign_per_cm3": {"300 K": 2.4e+17, "600 K": 4.3e+18, "900 K": 1.8e+19}, "fermi_level_below_the_valence_band_top_eV": {"300 K": [-0.05, 0.01, 0.11, 0.33], "600 K": [-0.1, -0.05, 0.08, 0.31], "900 K": [-0.13, -0.1, 0.02, 0.27]}, "conductivity_mass_in_electron_masses": {"300 K": [0.47, 0.51, 0.64, 0.92], "600 K": [0.62, 0.63, 0.7, 1.0], "900 K": [0.79, 0.8, 0.84, 1.3]}, "seebeck_mass_in_electron_masses": {"300 K": [0.51, 0.56, 0.88, 1.1], "600 K": [0.8, 0.81, 0.95, 1.1], "900 K": [0.97, 0.97, 1.0, 1.1]}, "highest_power_factor_over_relaxation_time_1e10_W_per_m_K2_s": {"300 K": 6.1, "600 K": 17, "900 K": 24}, "doping_at_that_power_factor_per_cm3": {"300 K": 2e+20, "600 K": 3e+20, "900 K": 4e+20}, "seebeck_coefficient_at_that_power_factor_microvolt_per_K": {"300 K": 86, "600 K": 130, "900 K": 148}, "with_a_coefficient_of_at_least_100_microvolt_per_K": {"highest_power_factor_over_relaxation_time_1e10_W_per_m_K2_s": {"300 K": 5.8}, "doping_at_that_power_factor_per_cm3": {"300 K": 1e+20}, "seebeck_coefficient_at_that_power_factor_microvolt_per_K": {"300 K": 100}}, "gap_of_these_bands_eV": 0.16}, "ground_state": {"method": "r²SCAN", "program": "dft", "energy_above_hull_meV_per_atom": 43, "magnetic_order": "none"}, "notes_on_the_results": {"notes": ["The undoped crystal's own electrons and holes change the coefficient by 10 μV/K or more up to 10¹⁸ per cm³ at 300 K, up to 10¹⁹ at 600 K and up to 10²⁰ at 900 K, and the second set's often at heavier doping and lower temperature too. Those values, of which some even have their sign reversed, hang on the gap, and on giving electrons and holes the same relaxation time. r²SCAN usually makes a gap too narrow. HSE06 gives these bands a gap of 0.33 eV.", "The bands have a gap of 0.16 eV, against a gap of 0.17 eV without spin–orbit coupling.", "Within 0.3 eV of their top, the valence bands have maxima at Γ (one valley) and at Γ (one valley, 0.12 eV lower).", "The sums count the calculated bands' states within 1.2 eV of the band edges, with BoltzTraP2's limit on the Fermi function's argument (fd._FD_XMAX) set to 60. For the second set, our script finds the mean squared velocity at each energy in bins of 0.005 meV, on up to eight randomly shifted k-meshes.", "BoltzTraP2 interpolated the bands from 287 k-points that symmetry leaves distinct, and misses further points near the edges by about 1 meV. The crystal's lattice planes lie up to 8.0 Å apart, so each k-point near a band edge was put on a line of 16 across the zone, at right angles to those planes. As a check, the sums were repeated with lines of half as many, and with a Fourier series that is smoother from one line to the next, and on a coarser mesh of the interpolated bands, each time with other random shifts. That changes the given tables of Seebeck coefficients and conductivities by 5% or less, with a coefficient's size taken as at least 86 μV/K and at most 500.", "The highest power factor is sought among the dopings of 10¹⁷ to 10²¹ per cm³ that give the coefficient the carriers' own sign, and leave the Fermi level within 0.5 eV of the gap. At 300 K its coefficient is under 100 μV/K in size, so the carriers' own conduction of heat would leave a poor thermoelectric.", "The remaining notes are on the crystal's structure and ground state.", "In r²SCAN, a gap as narrow as this crystal's is often half the real one, or less."]}, "run_times": {"this_property": ["r²SCAN+SOC single point with band energies, 4 runs (12 atoms, 48 k-points): from 22 s (bands at 14 k-points) to 39 s (bands at 54 k-points) on 16 vCPUs (AMD EPYC), summing to 2.1 min.", "r²SCAN+SOC single point with band energies (12 atoms, 48 k-points, bands at 178 k-points): 9.2 min on 16 vCPUs (Intel Xeon).", "BoltzTraP2, band interpolation and Boltzmann transport, 4 runs (12 atoms, 16 bands): from 15 s (240 irreducible k-points) to 33 s (287 irreducible k-points) on 4 vCPUs (AMD EPYC), summing to 88 s.", "BoltzTraP2, band interpolation and search for valleys (12 atoms, 16 bands, 115 irreducible k-points): 3 s on 4 vCPUs (Intel Xeon).", "Together these used 3.1 vCPU-hours."]}}